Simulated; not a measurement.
{"formula": "ScMo2AlC2", "space_group": "P6_3/mmc", "property": "orbital make-up of the electronic states", "method": {"name": "r²SCAN, with Löwdin's projections of the states", "program": "our DFT code", "known_error": "In our tests on 61 crystals, our DFT code and VASP agreed within 0.05 eV on a centre and 1 point on a share nine times in ten, but another choice of orbitals often changes a share by 10 to 60% of itself, and typically moves a centre by 0.1 eV, or by 0.3 for an early metal's d and 0.7 for a metal's p."}, "notes": ["Our DFT code projects the states on free atoms' orbitals, made orthogonal by Löwdin's method, and our own script averages over energy, so counts and shares are approximate.", "A shell's centre is the mean energy of the middle 80% of its filled states, over all its element's atoms, and its marks are the means around their 10% and 90% points. Its count includes its share of the bonds, so a formally empty shell has one too.", "Energies are from the Fermi level, and states are counted down to −17 eV. A shell may have gaps between its marks, so its centre is a mean and needn't be a level. Weight in a distant band can pull a mark far out, and the centre too.", "Densities of states are of both spins, and are converged to about 5%, except beside narrow peaks and in dips. Those at the Fermi level are averaged over about 0.1 eV, so beside a steep edge they take in its tail.", "The rest of the states lies in shells that aren't named, such as most elements' outer s, or in no orbital, as between the atoms. Most metals' empty p shells aren't projected on, so their neighbours' counts and shares take in part of that weight.", "The d shell of Sc is wide enough to take in part of the neighbours' states, so its weight in the filled states and at the Fermi level can be too high."], "values": {"filled_shells": {"Sc 3d": {"electrons_per_atom": 1.9, "centre_eV": null, "lower_mark_eV": null, "upper_mark_eV": -0.8}, "Mo 4d": {"electrons_per_atom": 5.1, "centre_eV": -3.27, "lower_mark_eV": null, "upper_mark_eV": -0.8}, "Al 3p": {"electrons_per_atom": 2.1, "centre_eV": -3.57, "lower_mark_eV": null, "upper_mark_eV": -1.6}, "C 2p": {"electrons_per_atom": 3.2, "centre_eV": -3.84, "lower_mark_eV": -5.6, "upper_mark_eV": -1.7}}, "states_at_the_fermi_level_per_eV_per_atom": 0.51, "mean_states_per_eV_per_atom_in_ranges_from_the_fermi_level": {"−1.5 to 0 eV": 0.34, "−0.3 to 0 eV": 0.4, "0 to 0.3 eV": 0.57, "0 to 1.5 eV": 0.5}, "shares_at_the_fermi_level_percent": {"Mo 4d": 74, "C 2p": 13, "Sc 3d": 7, "Al 3p": 3, "the rest": 3}, "states_at_the_fermi_level_per_eV_per_atom_of_its_element": {"Sc 3d": 0.21, "Mo 4d": 1.14, "Al 3p": 0.1, "C 2p": 0.19}}, "structure": {"cell": {"a": 3.04, "c": 19.079}, "sites": [["Sc", "2a", 0, 0, 0], ["Mo", "4f", "1/3", "2/3", 0.1377], ["Al", "2b", 0, 0, 0.25], ["C", "4f", "1/3", "2/3", 0.5759]], "relaxed_in": "r²SCAN", "starting_structure": "a calculated one from the Open Quantum Materials Database"}, "ground_state": {"method": "r²SCAN", "program": "our DFT code", "energy_above_hull_meV_per_atom": 3, "magnetic_order": "none"}, "notes_on_the_results": {"notes": ["Part of Sc 3d lies far down, among the s bands, which pull its lower mark down to −9.5 eV, and can pull its centre too, which comes out at −3.38 eV, so neither is given as a value.", "Part of Mo 4d lies far down, among the s bands, which pull its lower mark down to −7.2 eV, so that isn't given as a value.", "Part of Al 3p lies far down, among the s bands, which pull its lower mark down to −7.2 eV, so that isn't given as a value.", "Within 1.5 eV of the Fermi level the density of states, per eV and atom and averaged over about 0.1 eV, is highest (0.71) at +0.95 eV. It stays above half of that from −0.23 to +1.38 eV. Within 1.5 eV of the Fermi level it is lowest (0.27) at the upper end of that range."]}, "run_times": {"this_property": ["Our DFT code, r²SCAN single point with density of states (12 atoms, 507 k-points, 2,500-point k-mesh for the density of states): 14 s on 16 vCPUs (AMD EPYC)."]}}